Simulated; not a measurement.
{"formula": "Sr2Rh2Br", "space_group": "P6_3/mmc", "property": "optical response and colour of a metal", "method": {"name": "r²SCAN+rVV10", "program": "dft", "known_error": "In our tests on 21 metals, its reflectance near 633 nm missed the measured one by 4 percentage points in the median, but by 19 to 28 in copper, TiN and AuAl₂, and in an earlier test by 38 in VN."}, "notes": ["The spectrum is that of independent particles, without local fields or spin–orbit coupling. The free electrons' damping isn't calculated, but taken as 0.1 eV. The transitions between bands are smeared by 0.1 eV, and their lifetimes, which would smooth peaks and dips, are left out.", "A reflectance is a flat surface's at normal incidence, and the colour is that of its mirror reflection in daylight. They and ε are means over polarisations. The film is free-standing and has that mean ε, and the sunlight is AM1.5G. The sphere is far smaller than the wavelength, and a value for a range is a mean over photon energy. The dip is the lowest clear local minimum from 390 to 750 nm, and its place is only rough.", "These are the figures of the magnetic order that is given, and can change much with that order. The plasma energy and colour can be far off if the moments are false.", "The lowest plasmon is taken as the first energy at which ε₁ rises through zero with an ε₂ under 2, or under 5 if that zero is sharp. The strongest peak of energy loss can lie far higher. Over 8 eV ε₁ often grazes zero, so the plasmon can be many eV wide, and another zero could have counted. Its energy hasn't been tested against measurement.", "The remaining notes are on the crystal's structure and ground state.", "r²SCAN+rVV10 can give a metal moments that are too large, or that the real one lacks, and can choose the wrong order."], "caution": "The crystal's structure or ground state is in some doubt; see the notes after the results.", "values": {"unscreened_plasma_energy_of_free_electrons_eV": 2.16, "least_unscreened_plasma_energy_over_polarisations_eV": 0.36, "polarisation_of_plasmon_and_onset": "across c", "lowest_plasmon_eV": 9.25, "interband_onset_eV": null, "reflectance_percent": {"450 nm": 44, "550 nm": 41, "633 nm": 39, "650 nm": 38}, "permittivity_at_633_nm": {"ε1": 5.3, "ε2": 9.7}, "dip_in_reflectance": {"wavelength_nm": 400, "reflectance_percent": 36}, "interband_ε2": {"0.5 eV": 13, "0.75 eV": 5.4, "1 eV": 3.1, "1.25 eV": 15, "1.5 eV": 14, "2 eV": 10, "3 eV": 7.1, "5 eV": 3.7}, "colour_CIELAB": {"L*": 70, "a*": 2, "b*": -2, "C*": 2}, "sunlight_absorbed_by_an_opaque_piece_percent": 60, "daylight_through_a_10_nm_film_percent": 43, "width_of_hyperbolic_range_eV": 0.0, "absorption_of_a_small_sphere_in_water_um2_per_um3": {"400 to 700 nm": 16, "700 to 1350 nm": 3.8}, "mean_interband_ε2_from_800_to_2500_nm": 9.4}, "structure": {"cell": {"a": 4.286, "c": 17.138}, "sites": [["Sr", "4e", 0, 0, 0.1178], ["Rh", "4f", "1/3", "2/3", 0.5017], ["Br", "2c", "1/3", "2/3", 0.25]], "relaxed_in": "r²SCAN+rVV10", "starting_structure": "a guess, made by putting other elements into another crystal's structure, and relaxing or resizing it with learned potentials"}, "ground_state": {"method": "r²SCAN+rVV10", "program": "dft", "energy_above_hull_meV_per_atom": 0, "magnetic_order": "antiferromagnetic", "kind_of_order_is_decided_in_this_method": false}, "notes_on_the_results": {"notes": ["The free electrons' plasma energy is 2.16 eV (2.6 across c and 0.4 along c). The plasmon is given for light polarised across c, where the crystal conducts best. That polarisation's ε₁ first rises through zero at 0.79 eV, but with an ε₂ of 8.0 that is too damped to count as a plasmon. The lowest zero that is sharp, or has little loss, is the plasmon at 9.25 eV. By axis, the lowest plasmons are: none under 8 eV (a zero at 0.79 eV is too damped) across c and 6.97 eV (a zero at 0.50 eV is too damped) along c.", "Up to 8 eV, the mean ε₂ of the transitions between bands has local peaks of 16 at 1.4 eV, 11 at 3.5 eV and 3.7 at 7.2 eV. For light polarised across c, the ε₂ of the transitions between bands is already over 1 at 0.3 eV, the lowest energy that is looked at, so no onset is given. A clear window, in which it stays under 1 just above the plasmon, is looked for only where the plasmon lies under 5 eV.", "At 633 nm, by axis, ε is 3.0 + 14i across c and 9.9 + 1.5i along c. Depending on the polarisation, it reflects 44% across c and 27% along c, a contrast of 17 points.", "Between 0.5 and 5 eV, a small sphere of it in water absorbs with its most prominent peak at 3.95 eV, where its cross-section for each volume is 81 μm² per μm³ and ε is −2.2 + 3.8i for the polarisation that absorbs most. The sphere's plasmon needs ε₁ near −3.5 and a small ε₂.", "From 4.03 eV to 5.01 eV, ε₁ is negative for one polarisation and positive for another, and that is the widest of several such stretches. But to count as hyperbolic it has to be larger in size than ε₂ in both, and no such range is 0.05 eV wide. Within that stretch it comes nearest at 4.52 eV, where ε is −1.1 + 3.4i across c and 1.3 + 6.4i along c.", "The remaining notes are on the crystal's structure and ground state.", "The magnetic order is undecided, since the lowest states are too close to rank with confidence.", "The ground state leaves out spin–orbit coupling, which is strong on Rh, and can change or remove the moments, and with them the order and any gap."]}, "run_times": {"this_property": ["r²SCAN+rVV10 single point with independent-particle optics (10 atoms, 432 k-points, 179 bands, k·p interpolation between the k-points, spin-polarised): 1.7 min on 16 vCPUs (Intel Xeon)."]}}